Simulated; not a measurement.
{"formula": "Sr2Si2Se5", "space_group": "P2_1/c", "property": "electric field gradients and quadrupole couplings", "method": {"name": "r²SCAN+rVV10", "program": "dft", "known_error": "In our tests on 74 crystals, 83 quadrupole couplings of various elements lay typically 10% from the measured ones, and within 25% four times in five, though small ones can be far off."}, "notes": ["The gradients are for atoms at rest. Vzz is the tensor's principal value of largest size. A coupling is the size of eQVzz/h, for the isotope's tabulated quadrupole moment Q (Stone, IAEA, INDC(NDS)-0833, 2021). A site's number counts its element's sites in the structure's order.", "The remaining notes are on the crystal's structure and ground state.", "The gap in r²SCAN+rVV10 is typically 20 to 30% too narrow, by our tests."], "caution": "Some of these results are doubtful; see the notes after them.", "values": {"sites": {"Sr1": {"Vzz_1e21_V_per_m2": 3.88, "asymmetry": 0.64, "Vzz_axis": "at 84° to its shortest bond (to Se)", "isotope": "87Sr", "quadrupole_coupling_size_MHz": 28.6, "highest_NQR_line_MHz": 4.61}, "Sr2": {"Vzz_1e21_V_per_m2": 4.48, "asymmetry": 0.92, "Vzz_axis": "at 69° to its shortest bond (to Se)", "isotope": "87Sr", "quadrupole_coupling_size_MHz": 33.0, "highest_NQR_line_MHz": 5.11}, "Si1": {"Vzz_1e21_V_per_m2": -4.44, "asymmetry": 0.56}, "Si2": {"Vzz_1e21_V_per_m2": -2.3, "asymmetry": 0.74}, "Se1": {"Vzz_1e21_V_per_m2": 28.3, "asymmetry": 0.16}, "Se2": {"Vzz_1e21_V_per_m2": -28.5, "asymmetry": 0.45}, "Se3": {"Vzz_1e21_V_per_m2": 26.5, "asymmetry": 0.27}, "Se4": {"Vzz_1e21_V_per_m2": 26.0, "asymmetry": 0.18}, "Se5": {"Vzz_1e21_V_per_m2": 25.4, "asymmetry": 0.37}}}, "structure": {"cell": {"a": 8.367, "b": 12.18, "c": 12.033, "beta": 130.97}, "sites": [["Sr", "4e", 0.0165, 0.1614, 0.4681], ["Sr", "4e", 0.4546, 0.6987, 0.521], ["Si", "4e", 0.161, 0.0507, 0.1583], ["Si", "4e", 0.49, 0.0174, 0.6911], ["Se", "4e", 0.0735, 0.2001, 0.2193], ["Se", "4e", 0.0937, 0.0845, 0.9386], ["Se", "4e", 0.2602, 0.5557, 0.9646], ["Se", "4e", 0.3311, 0.5086, 0.2872], ["Se", "4e", 0.4732, 0.7055, 0.7935]], "relaxed_in": "r²SCAN+rVV10", "starting_structure": "a guess, made by putting other elements into another crystal's structure, and relaxing or resizing it with learned potentials"}, "ground_state": {"method": "r²SCAN+rVV10", "program": "dft", "energy_above_hull_meV_per_atom": 0, "magnetic_order": "none"}, "notes_on_the_results": {"notes": ["Where the asymmetry is near 1, Vzz's sign and axis say little."]}, "run_times": {"this_property": ["r²SCAN+rVV10 single point with electric field gradients (36 atoms, 54 k-points): 37 s on 16 vCPUs (AMD EPYC)."]}}